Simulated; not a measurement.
{"material": "amorphous SiO₂/largely crystalline HfO₂ with an oxide layer of 75% P and 25% Ti", "family": "dipole layers between amorphous silica and largely crystalline hafnia", "design": {"dopant": "P", "codopant": "Ti", "share": 25}, "added_cations_1e14_per_cm2": {"P": 5.44, "Ti": 1.81}, "method": "Learned potentials made this structure. NEP89 quenched the two films, and PET-MAD relaxed them, and then, with every mass set to 25 u, melted the middle of the stack at 5000 K, held it at 3200 K for 4.5 ps, cooled it to 1400 K in 9 ps and then to 100 K, and relaxed it. r²SCAN at 500 eV (PAW, Γ point, dipole correction) then relaxed it for up to 12 steps, towards 0.12 eV/Å. Atoms tagged 0 stayed where the potentials put them, and those tagged 2 moved as one body. The undoped stacks' and crystalline oxides' values were calculated beforehand in the DFT code, with the same PAW files. A threshold shift is the vacuum step of a blank, which is the same stack with a layer of HfO₂, less this stack's. Each film's order is measured by the strongest Bragg peak of its outermost 12 cations, which is 1 in a perfect crystal. With only that many atoms, even a glass has a sizeable peak by chance. They are mostly atoms that are held during the melt, so either film can be less ordered nearer the layer. A cell counts only if a chain of bonds to oxygen joins the silica to the hafnia. By our own rule, a bond is within 1.25 times the sum of two covalent radii, or 3.1 Å for Ag, Cd, Hg, Tl, Pb, Bi and Po. This test wasn't applied to the blank's cells, or to those of the check against measurements. In trials with P alone, no chain of bonds joined the silica to the hafnia in 3 of 16 cells. The shift of such a cell is that of two separate faces with the oxide between them, and not of a bonded gate stack.", "check_against_measurements": "This method missed its check: for six elements, differences between mean shifts were 0.32 V off, where 0.25 was allowed and predicting no change gives 0.44. That supports a large change's direction, and not its size. The other quantities are unchecked. No measured shift was compared for P. Measured with Ti alone, in other stacks: about +0.25 V for 1 nm of its oxide (Maeng et al., Applied Physics Letters 96, 082905, 2010).", "limits": "There is no silicon channel, gate metal or fixed charge, and the layer was put at the interface by hand. The potentials have no explicit long-range electrostatics. PET-MAD's energies favour large dipoles more than r²SCAN's do, so it probably exaggerates differences between layers. The slab's free faces can set its gap. The melt's height is fixed by an assumed volume for each oxide, which the added thickness mostly repeats.", "zero_of_the_shifts": "The blank only adds HfO₂ to HfO₂, which should shift nothing, yet its vacuum step lies 0.26 ± 0.05 V from that of the stack with no layer, for an unknown cause. So the zero of these shifts is unsure by about that much, and those from the blank were mostly more negative than the measured ones.", "threshold_shift_of_all_cells_V": {"mean": -0.419, "standard_error": 0.09, "cells": 112, "mean_from_the_stack_with_no_layer": -0.178}, "r2SCAN": {"vacuum_step_hafnia_less_silica_eV": -0.78, "slab_gap_eV": 3.345, "highest_filled_state_shares": {"Si": 0.0, "O": 0.95, "Hf": 0.03, "P": 0.01, "Ti": 0.02}, "lowest_empty_state_shares": {"Si": 0.01, "O": 0.2, "Hf": 0.01, "P": 0.01, "Ti": 0.77}, "threshold_shift_V": -0.821, "largest_force_left_eV_per_angstrom": 1.53, "dopants": {"P": {"effective_coordination_number": 3.92, "oxygen_bond_angstrom": 1.533, "share_of_its_oxygens_on_Si": 0.3, "share_of_its_oxygens_on_Hf": 0.43}, "Ti": {"effective_coordination_number": 3.63, "oxygen_bond_angstrom": 1.829, "share_of_its_oxygens_on_Si": 0.25, "share_of_its_oxygens_on_Hf": 0.38}}, "strongest_Bragg_peak_of_the_outermost": {"Hf": 1.0, "Si": 0.59}, "fewest_bonds_to_cut_to_part_the_films": 4, "Si_O_Si_bridges": 43, "oxygens_on_one_Si": 10, "O_O_bonds": 0}, "structure_from_the_learned_potentials": {"cell_angstrom": [10.5, 10.5, 30.0], "elements": "Si Si Si Si O Si O O O O O O O O Si O Si O O O O Si Si O Si O Si Si O Si O Si O O Si O O Si Si O Si O O O Si O Si O O O O O O O O Si O O O Si O O O O O O Si O O O Si O O O O Hf Hf Hf O O Hf O Hf O Hf O O Hf O O Hf Hf O O Hf Hf O O Hf Hf O O O O Hf O O Hf O Hf O O Hf O O O O O O O Hf O O O O Hf Hf O O O O O Hf Hf O O O O O O O O Hf Hf O O O P O O O O P O O O P P O P Ti O P O O Ti O O O O O", "tags": "101101010100101010011001100100000010100100011100110111110010110101011110122222222111122111122121111111221112212121212212111211212211122212122222111111111111111111111111111", "positions_angstrom": [[4.928, 2.607, 14.882], [0.029, 0.477, 6.316], [5.049, 2.071, 11.87], [1.244, 1.09, 9.88], [0.359, 4.674, 5.677], [9.5, 2.92, 10.849], [9.82, 3.483, 7.699], [5.086, 2.929, 13.285], [0.684, 6.24, 7.887], [8.985, 1.799, 11.882], [0.181, 1.954, 5.665], [3.672, 9.9, 7.968], [8.714, 6.905, 11.187], [10.15, 7.222, 5.688], [4.124, 4.133, 9.525], [7.643, 7.976, 5.766], [9.598, 5.849, 10.342], [6.54, 6.491, 7.564], [8.519, 3.264, 5.396], [6.454, 1.459, 11.236], [6.925, 7.155, 16.609], [5.299, 6.483, 8.576], [2.772, 0.63, 7.367], [2.653, 4.922, 9.541], [7.901, 0.695, 11.321], [7.267, 3.893, 7.618], [9.726, 9.904, 8.837], [1.736, 6.269, 9.168], [4.418, 3.445, 8.068], [9.18, 8.419, 6.193], [9.658, 9.838, 5.517], [4.358, 3.107, 6.497], [4.987, 6.878, 5.485], [2.139, 1.494, 8.595], [9.046, 4.726, 14.605], [1.559, 10.446, 6.525], [2.166, 9.53, 13.035], [0.732, 6.16, 6.257], [6.57, 6.749, 5.976], [5.088, 7.979, 9.182], [3.713, 6.039, 6.148], [9.44, 8.628, 7.812], [3.912, 6.239, 7.752], [4.354, 3.031, 10.72], [3.671, 8.791, 9.21], [2.463, 7.716, 9.144], [8.556, 4.02, 8.573], [9.779, 0.637, 7.761], [4.238, 0.75, 12.36], [8.459, 5.566, 13.393], [2.232, 6.563, 5.755], [0.258, 2.332, 10.065], [5.283, 5.304, 9.686], [7.726, 10.234, 12.636], [8.261, 3.053, 9.806], [8.928, 6.976, 12.782], [7.074, 5.351, 5.325], [8.817, 5.601, 8.896], [9.76, 4.461, 11.233], [9.993, 3.36, 6.088], [0.604, 6.397, 10.317], [1.976, 0.979, 11.29], [3.708, 4.437, 5.8], [0.614, 10.065, 9.643], [3.584, 1.677, 6.408], [2.602, 4.984, 14.095], [7.146, 3.866, 5.994], [10.428, 7.457, 13.143], [3.533, 9.478, 10.656], [8.53, 10.355, 10.012], [2.975, 10.358, 11.892], [5.812, 2.971, 5.764], [7.741, 5.377, 20.861], [0.82, 6.583, 24.622], [7.823, 6.583, 24.615], [4.323, 10.464, 23.144], [6.072, 2.629, 24.245], [7.822, 10.466, 23.146], [6.072, 4.099, 22.852], [9.574, 6.628, 22.659], [9.571, 2.628, 24.251], [3.831, 2.582, 20.117], [8.587, 9.279, 19.57], [1.304, 2.648, 19.983], [9.962, 0.561, 17.207], [6.074, 6.627, 22.659], [9.573, 4.1, 22.861], [2.7, 4.244, 20.635], [1.378, 4.886, 16.371], [9.389, 0.855, 19.151], [4.487, 3.498, 18.084], [7.823, 5.214, 23.142], [7.818, 3.776, 24.672], [0.893, 5.173, 21.046], [0.823, 5.216, 23.147], [7.518, 3.887, 19.098], [9.611, 3.822, 19.457], [8.237, 5.815, 18.368], [9.698, 6.008, 20.227], [2.636, 0.881, 20.408], [0.002, 2.449, 17.27], [6.387, 1.929, 15.185], [2.569, 1.38, 22.662], [2.571, 9.352, 22.861], [9.859, 2.012, 20.617], [9.947, 7.909, 19.984], [2.716, 2.328, 17.294], [0.82, 10.466, 23.147], [6.074, 1.376, 22.662], [5.92, 6.538, 20.406], [2.568, 6.63, 22.664], [9.359, 7.549, 16.95], [4.322, 5.215, 23.143], [0.363, 5.886, 18.517], [4.324, 6.581, 24.617], [7.624, 10.488, 20.951], [9.571, 9.351, 22.856], [4.323, 3.774, 24.67], [4.462, 0.247, 21.082], [6.073, 9.348, 22.855], [6.15, 1.315, 20.593], [7.783, 2.623, 20.719], [5.734, 4.981, 18.911], [0.822, 1.334, 24.622], [7.136, 7.978, 19.862], [0.826, 7.654, 17.504], [2.572, 2.628, 24.247], [1.64, 2.806, 15.008], [7.821, 9.025, 24.672], [0.819, 9.026, 24.673], [0.368, 9.48, 17.971], [2.843, 4.571, 18.687], [0.865, 3.93, 18.163], [2.571, 7.879, 24.249], [4.323, 9.023, 24.671], [0.822, 3.776, 24.675], [7.644, 3.186, 17.072], [7.822, 1.334, 24.621], [4.324, 5.258, 21.097], [4.321, 1.332, 24.616], [2.572, 4.101, 22.858], [9.572, 1.379, 22.665], [6.073, 7.877, 24.245], [9.571, 7.878, 24.245], [0.11, 4.524, 14.28], [3.697, 1.488, 15.125], [2.664, 7.607, 18.306], [8.223, 6.549, 16.989], [4.757, 3.67, 16.087], [6.03, 2.414, 18.899], [8.599, 1.182, 15.823], [8.734, 5.414, 16.012], [2.361, 1.734, 15.913], [4.372, 7.874, 20.087], [4.886, 8.554, 17.771], [7.015, 9.676, 14.994], [8.042, 9.45, 13.937], [1.548, 4.421, 14.922], [1.267, 8.046, 15.542], [3.782, 8.522, 18.819], [6.365, 9.472, 16.888], [9.529, 9.666, 14.33], [7.724, 2.401, 15.78], [0.785, 0.38, 21.054], [3.116, 9.909, 19.091], [0.78, 8.793, 14.058], [7.86, 7.986, 13.462], [1.44, 0.541, 15.956], [5.641, 0.42, 17.153], [8.055, 9.766, 17.719], [8.286, 3.305, 14.631]]}, "structure_after_r2SCAN": {"cell_angstrom": [10.5, 10.5, 30.0], "elements": "Si Si Si Si O Si O O O O O O O O Si O Si O O O O Si Si O Si O Si Si O Si O Si O O Si O O Si Si O Si O O O Si O Si O O O O O O O O Si O O O Si O O O O O O Si O O O Si O O O O Hf Hf Hf O O Hf O Hf O Hf O O Hf O O Hf Hf O O Hf Hf O O Hf Hf O O O O Hf O O Hf O Hf O O Hf O O O O O O O Hf O O O O Hf Hf O O O O O Hf Hf O O O O O O O O Hf Hf O O O P O O O O P O O O P P O P Ti O P O O Ti O O O O O", "tags": "101101010100101010011001100100000010100100011100110111110010110101011110122222222111122111122121111111221112212121212212111211212211122212122222111111111111111111111111111", "positions_angstrom": [[5.427, 2.657, 14.752], [0.029, 0.477, 6.316], [5.191, 2.063, 11.786], [1.256, 1.078, 9.883], [0.359, 4.674, 5.677], [9.514, 2.904, 10.822], [9.82, 3.483, 7.699], [5.468, 2.939, 13.152], [0.684, 6.24, 7.887], [9.029, 1.774, 11.853], [0.181, 1.954, 5.665], [3.672, 9.9, 7.968], [8.838, 6.925, 11.237], [10.15, 7.222, 5.688], [4.151, 4.139, 9.52], [7.643, 7.976, 5.766], [9.634, 5.844, 10.33], [6.54, 6.491, 7.564], [8.519, 3.264, 5.396], [6.532, 1.34, 11.146], [7.649, 7.104, 16.354], [5.299, 6.483, 8.576], [2.772, 0.63, 7.367], [2.677, 4.913, 9.53], [7.985, 0.635, 11.303], [7.267, 3.893, 7.618], [9.726, 9.904, 8.837], [1.764, 6.263, 9.157], [4.418, 3.445, 8.068], [9.18, 8.419, 6.193], [9.658, 9.838, 5.517], [4.358, 3.107, 6.497], [4.987, 6.878, 5.485], [2.139, 1.494, 8.595], [9.614, 4.629, 14.456], [1.559, 10.446, 6.525], [2.357, 9.53, 12.994], [0.732, 6.16, 6.257], [6.57, 6.749, 5.976], [5.104, 7.981, 9.165], [3.713, 6.039, 6.148], [9.44, 8.628, 7.812], [3.912, 6.239, 7.752], [4.448, 3.016, 10.676], [3.693, 8.795, 9.2], [2.481, 7.72, 9.157], [8.556, 4.02, 8.573], [9.779, 0.637, 7.761], [4.306, 0.822, 12.328], [8.784, 5.485, 13.4], [2.232, 6.563, 5.755], [0.264, 2.313, 10.036], [5.306, 5.306, 9.678], [7.928, 10.153, 12.608], [8.263, 3.041, 9.794], [9.176, 6.932, 12.826], [7.074, 5.351, 5.325], [8.817, 5.601, 8.896], [9.789, 4.442, 11.187], [9.993, 3.36, 6.088], [0.642, 6.378, 10.308], [2.014, 0.98, 11.276], [3.708, 4.437, 5.8], [0.625, 10.061, 9.632], [3.584, 1.677, 6.408], [3.062, 5.028, 13.595], [7.146, 3.866, 5.994], [10.684, 7.362, 13.194], [3.617, 9.531, 10.616], [8.56, 10.306, 9.987], [3.076, 10.403, 11.855], [5.812, 2.971, 5.764], [8.414, 5.348, 20.585], [1.533, 6.625, 24.263], [8.536, 6.625, 24.256], [5.036, 10.506, 22.785], [6.785, 2.671, 23.886], [8.536, 10.508, 22.787], [6.786, 4.141, 22.493], [10.288, 6.67, 22.3], [10.285, 2.67, 23.892], [4.399, 2.736, 19.724], [9.653, 9.374, 19.318], [1.938, 2.736, 19.655], [10.617, 0.714, 16.883], [6.787, 6.669, 22.3], [10.286, 4.142, 22.502], [3.372, 4.399, 20.293], [2.041, 4.859, 15.967], [9.979, 1.055, 18.768], [5.186, 3.775, 17.888], [8.536, 5.256, 22.783], [8.532, 3.818, 24.313], [1.555, 5.233, 20.72], [1.536, 5.258, 22.788], [8.178, 3.989, 18.924], [10.27, 3.893, 19.167], [8.962, 5.882, 18.16], [10.368, 6.029, 19.917], [3.324, 1.013, 20.069], [0.488, 2.633, 16.801], [6.861, 1.971, 15.073], [3.282, 1.422, 22.303], [3.284, 9.394, 22.502], [10.516, 2.103, 20.303], [11.014, 7.854, 19.479], [3.157, 2.468, 17.07], [1.534, 10.508, 22.789], [6.787, 1.418, 22.303], [6.724, 6.694, 20.127], [3.282, 6.672, 22.305], [10.084, 7.538, 16.655], [5.036, 5.257, 22.784], [1.05, 5.852, 18.19], [5.037, 6.623, 24.258], [8.486, 10.505, 20.636], [10.285, 9.393, 22.497], [5.036, 3.816, 24.311], [5.151, 0.379, 20.724], [6.786, 9.39, 22.496], [6.936, 1.219, 20.162], [8.479, 2.634, 20.459], [6.444, 5.219, 18.589], [1.535, 1.376, 24.263], [8.258, 7.941, 19.824], [1.401, 7.789, 17.594], [3.285, 2.67, 23.889], [2.358, 2.793, 14.604], [8.534, 9.067, 24.313], [1.532, 9.068, 24.314], [0.869, 9.682, 17.926], [3.491, 4.761, 18.359], [1.529, 3.948, 17.793], [3.284, 7.921, 23.89], [5.036, 9.065, 24.312], [1.536, 3.818, 24.316], [8.092, 3.331, 16.862], [8.536, 1.376, 24.262], [5.043, 5.358, 20.734], [5.035, 1.374, 24.258], [3.286, 4.143, 22.5], [10.285, 1.421, 22.306], [6.786, 7.919, 23.886], [10.284, 7.92, 23.886], [0.629, 4.41, 13.957], [4.318, 1.446, 15.111], [3.331, 7.659, 18.189], [8.957, 6.542, 16.75], [5.246, 3.798, 15.858], [6.638, 2.678, 18.788], [8.931, 1.129, 15.87], [9.519, 5.344, 15.876], [2.917, 1.804, 15.702], [5.266, 8.095, 19.746], [5.454, 8.572, 17.35], [7.319, 9.772, 14.978], [8.327, 9.44, 13.922], [2.114, 4.412, 14.517], [1.765, 8.215, 15.53], [4.47, 8.62, 18.528], [7.06, 9.54, 16.929], [9.819, 9.681, 14.268], [8.205, 2.428, 15.674], [1.442, 0.409, 20.663], [3.812, 10.005, 18.746], [1.074, 8.73, 14.051], [8.148, 7.955, 13.551], [1.978, 0.619, 15.76], [6.575, 0.447, 17.819], [8.794, 9.556, 17.577], [8.908, 3.175, 14.504]]}, "notes_on_the_results": {"note": "This is one small cell. Its step scatters from cell to cell by 0.6 to 1.2 V, depending on the layer, so only the mean of many is a prediction. A state's shares are as the DFT code divides it among the atoms, and another division would give other shares. In 32 of the 112 cells in the mean, cutting 3 bonds or fewer would part the two films. The other 80 have a mean shift of −0.44 ± 0.11 V."}, "run_times": ["melt and quench of 2 cells with the learned potential PET-MAD, 64 runs (171 atoms): 2,286 to 6,537 s each on 4 vCPUs (AMD EPYC, Intel Xeon).", "r²SCAN relaxation, 127 runs (171 atoms): 95 to 1,172 s each on 16 vCPUs (AMD EPYC, Intel Xeon).", "HSE06 single point, 3 runs (171 atoms): 509 to 821 s each on 16 vCPUs (AMD EPYC, Intel Xeon)."]}